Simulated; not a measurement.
{"formula": "Ti3C2N", "space_group": "Immm", "property": "shifts of the vibrations at Γ with pressure", "method": {"name": "harmonic modes at Γ, from force constants by perturbation theory in r²SCAN, in cells with 2% less and more volume, with the shape and atoms relaxed", "program": "The DFT code, with our own scripts for the modes and their slopes", "known_error": "In our only test on a metal, Sb, the slope was nearly twice the measured one, while in 14 insulators without moments, half of 62 measured slopes, all under 10 cm⁻¹ per GPa, were met within 0.4."}, "notes": ["A Grüneisen parameter is −d ln ν/d ln V, and a slope is that times the frequency over the bulk modulus, both at zero pressure and 0 K.", "In our tests on 20 non-magnetic metals in r²SCAN, 1.5 times the k-points along each axis changed the highest line's Grüneisen parameter by 3% or less in 18, and by 10 and 14% in the other two.", "In our tests, two codes' Grüneisen parameters differed by up to 0.15 for lines above 170 cm⁻¹, and mostly by up to 0.4 for those from 90 to 150, and none under 90 was compared.", "The k-points can move a metal's low modes far: in our tests a denser mesh raised one by half in one metal, and made a large imaginary one real in another."], "caution": "Some of these results are doubtful; see the notes after them.", "values": {"highest_mode_slope_cm-1_per_GPa": 3.0, "highest_mode_gruneisen_parameter": 1.19, "least_gruneisen_parameter_of_modes_from_50_cm-1": 1.19, "modes": [{"frequency_cm-1": 251, "symmetry": "B3u", "allowed_in": "infrared", "gruneisen_parameter": 2.93, "slope_cm-1_per_GPa": 2.7, "kinetic_energy_and_motion": "Ti 97%"}, {"frequency_cm-1": 256, "symmetry": "B2g", "allowed_in": "Raman", "gruneisen_parameter": 2.42, "slope_cm-1_per_GPa": 2.2, "kinetic_energy_and_motion": "Ti 100%"}, {"frequency_cm-1": 309, "symmetry": "B2u", "allowed_in": "infrared", "gruneisen_parameter": 2.33, "slope_cm-1_per_GPa": 2.6, "kinetic_energy_and_motion": "Ti 98%"}, {"frequency_cm-1": 323, "symmetry": "B3g", "allowed_in": "Raman", "gruneisen_parameter": 1.47, "slope_cm-1_per_GPa": 1.7, "kinetic_energy_and_motion": "Ti 99%"}, {"frequency_cm-1": 368, "symmetry": "Ag", "allowed_in": "Raman", "gruneisen_parameter": 1.49, "slope_cm-1_per_GPa": 2.0, "kinetic_energy_and_motion": "Ti 100%"}, {"frequency_cm-1": 374, "symmetry": "B1u", "allowed_in": "infrared", "gruneisen_parameter": 1.47, "slope_cm-1_per_GPa": 2.0, "kinetic_energy_and_motion": "Ti 100%"}, {"frequency_cm-1": 483, "symmetry": "B2u", "allowed_in": "infrared", "gruneisen_parameter": 1.9, "slope_cm-1_per_GPa": 3.3, "kinetic_energy_and_motion": "N 85%; stretches Ti–N"}, {"frequency_cm-1": 503, "symmetry": "B3u", "allowed_in": "infrared", "gruneisen_parameter": 1.98, "slope_cm-1_per_GPa": 3.6, "kinetic_energy_and_motion": "N 79%, Ti 16%; stretches Ti–N"}, {"frequency_cm-1": 524, "symmetry": "B1u", "allowed_in": "infrared", "gruneisen_parameter": 1.97, "slope_cm-1_per_GPa": 3.8, "kinetic_energy_and_motion": "N 57%, C 24%, Ti 19%; stretches Ti–N"}, {"frequency_cm-1": 579, "symmetry": "B3u", "allowed_in": "infrared", "gruneisen_parameter": 1.48, "slope_cm-1_per_GPa": 3.1, "kinetic_energy_and_motion": "C 82%; stretches Ti–C"}, {"frequency_cm-1": 598, "symmetry": "B2g", "allowed_in": "Raman", "gruneisen_parameter": 1.32, "slope_cm-1_per_GPa": 2.9, "kinetic_energy_and_motion": "C 100%; stretches Ti–C"}, {"frequency_cm-1": 601, "symmetry": "B2u", "allowed_in": "infrared", "gruneisen_parameter": 1.54, "slope_cm-1_per_GPa": 3.4, "kinetic_energy_and_motion": "C 84%; stretches Ti–C"}, {"frequency_cm-1": 612, "symmetry": "B3g", "allowed_in": "Raman", "gruneisen_parameter": 1.4, "slope_cm-1_per_GPa": 3.1, "kinetic_energy_and_motion": "C 99%; stretches Ti–C"}, {"frequency_cm-1": 637, "symmetry": "B1u", "allowed_in": "infrared", "gruneisen_parameter": 1.33, "slope_cm-1_per_GPa": 3.1, "kinetic_energy_and_motion": "C 63%, N 35%; stretches Ti–C"}, {"frequency_cm-1": 685, "symmetry": "Ag", "allowed_in": "Raman", "gruneisen_parameter": 1.19, "slope_cm-1_per_GPa": 3.0, "kinetic_energy_and_motion": "C 100%; stretches Ti–C"}], "bulk_modulus_GPa": 276, "percent_change_of_axes_for_1_percent_of_volume": {"a": 0.33, "b": 0.34, "c": 0.34}}, "structure": {"cell": {"a": 3.035, "b": 4.291, "c": 9.117}, "sites": [["Ti", "2a", 0, 0, 0], ["Ti", "4i", 0, 0, 0.3326], ["C", "4j", 0.5, 0, 0.1672], ["N", "2d", 0.5, 0, 0.5]], "relaxed_in": "r²SCAN", "starting_structure": "a calculated one from the Alexandria database"}, "ground_state": {"method": "r²SCAN", "program": "dft", "energy_above_hull_meV_per_atom": 0, "magnetic_order": "none"}, "notes_on_the_results": {"notes": ["If it's really a metal, free electrons largely hide the infrared lines.", "A separate calculation of its harmonic spectrum, by frozen waves, found no imaginary mode at its own wavevectors."]}, "run_times": {"this_property": ["r²SCAN relaxation in a fixed cell, 6 runs (6 atoms, 1,536 k-points): from 4 s to 16 s (both of those: 2 steps) on 16 vCPUs, summing to 56 s.", "r²SCAN DFPT Γ-point phonons with their ground state, 3 runs (6 atoms, 1,536 k-points): 4.1 to 6.0 min each on 16 vCPUs (Intel Xeon), summing to 16 min.", "Together these used 4.4 vCPU-hours."]}}